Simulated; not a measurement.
{"formula": "Ca2Zn2Sb3", "space_group": "C2/m", "property": "electric field gradients and quadrupole couplings", "method": {"name": "r²SCAN+rVV10", "program": "dft", "known_error": "In our tests on 74 crystals, 83 quadrupole couplings of various elements lay typically 10% from the measured ones, and within 25% four times in five, though small ones can be far off."}, "notes": ["The gradients are for atoms at rest. Vzz is the tensor's principal value of largest size. A coupling is the size of eQVzz/h, for the isotope's tabulated quadrupole moment Q (Stone, IAEA, INDC(NDS)-0833, 2021). A site's number counts its element's sites in the structure's order.", "Spin–orbit coupling is left out, which can move the gradients at and beside Sb. In our tests it moved some heavy elements' by next to nothing, and Bi's in Bi₂Se₃ by over half.", "The remaining notes are on the crystal's structure and ground state.", "The ground state's two gaps alone don't show whether spin–orbit coupling has inverted the bands."], "caution": "Some of these results are doubtful; see the notes after them.", "structure": {"cell": {"a": 16.539, "b": 4.464, "c": 12.219, "beta": 126.15}, "sites": [["Ca", "4i", 0.0983, 0, 0.4435], ["Ca", "4i", 0.2382, 0, 0.8381], ["Zn", "4i", 0.0923, 0, 0.1608], ["Zn", "4i", 0.4581, 0, 0.1894], ["Sb", "4i", 0.1158, 0, 0.9627], ["Sb", "4i", 0.3396, 0, 0.6849], ["Sb", "4i", 0.4098, 0, 0.3672]], "relaxed_in": "r²SCAN+rVV10", "starting_structure": "a calculated one from the Alexandria database"}, "values": {"sites": {"Ca1": {"Vzz_1e21_V_per_m2": 0.9, "asymmetry": 0.23, "isotope": "43Ca", "quadrupole_coupling_size_MHz": 0.888, "highest_NQR_line_MHz": 0.189}, "Ca2": {"Vzz_1e21_V_per_m2": -0.48, "asymmetry": 0.23, "isotope": "43Ca", "quadrupole_coupling_size_MHz": 0.471, "highest_NQR_line_MHz": 0.1}, "Zn1": {"Vzz_1e21_V_per_m2": 2.97, "asymmetry": 0.21, "isotope": "67Zn", "quadrupole_coupling_size_MHz": 8.76, "highest_NQR_line_MHz": 2.6}, "Zn2": {"Vzz_1e21_V_per_m2": -1.04, "asymmetry": 0.86, "isotope": "67Zn", "quadrupole_coupling_size_MHz": 3.08, "highest_NQR_line_MHz": 0.834}, "Sb1": {"Vzz_1e21_V_per_m2": -5.38, "asymmetry": 0.97, "isotope": "121Sb", "quadrupole_coupling_size_MHz": 70.7, "highest_NQR_line_MHz": 18.8}, "Sb2": {"Vzz_1e21_V_per_m2": -10.8, "asymmetry": 0.31, "Vzz_axis": "at 66° to its shortest bond (to Zn)", "isotope": "121Sb", "quadrupole_coupling_size_MHz": 142, "highest_NQR_line_MHz": 41.8}, "Sb3": {"Vzz_1e21_V_per_m2": 37.7, "asymmetry": 0.59, "Vzz_axis": "towards a neighbouring Sb", "isotope": "121Sb", "quadrupole_coupling_size_MHz": 495, "highest_NQR_line_MHz": 140}}}, "ground_state": {"method": "r²SCAN+rVV10", "program": "dft", "energy_above_hull_meV_per_atom": 8, "magnetic_order": "none"}, "notes_on_the_results": {"notes": ["By Löwdin's projections, Sb1's p orbital along the axis of Vzz holds 1.53 electrons, and the two across it 1.47 each on average; Sb2's p orbital along the axis of Vzz holds 1.50 electrons, and the two across it 1.43 each on average; Sb3's p orbital along the axis of Vzz holds 1.01 electrons, and the two across it 1.48 each on average. These counts move charge from anions to cations, so they compare only between sites with like neighbours, and to about 0.03 electron. In our tests such counts followed large changes of a gradient, but not always those of about 10%.", "Where the asymmetry is near 1, Vzz's sign and axis say little.", "The remaining notes are on the crystal's structure and ground state.", "In r²SCAN+rVV10, a gap as narrow as this crystal's is often half the real one, or less."]}, "run_times": {"this_property": ["r²SCAN+rVV10 single point with electric field gradients (14 atoms, 120 k-points): 16 s on 16 vCPUs (AMD EPYC).", "r²SCAN+rVV10 single point (14 atoms, 120 k-points): 19 s on 16 vCPUs (AMD EPYC).", "Together these used 9.3 vCPU-minutes."]}}